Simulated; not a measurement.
{"subject": "Segregation of Ge in place of Al to the (101)[010] symmetric tilt boundary of CuAl2 (θ phase)", "series": ["Guests in place of Al at the (101)[010] symmetric tilt boundary of CuAl2 (θ phase), in which the guest changes", "Ge in place of Al at the grain boundaries of CuAl2 (θ phase), in which the boundary changes"], "method": "Plane-wave PAW r²SCAN in our DFT code, at a cutoff of 450 eV, with no spin–orbit coupling, zero-point energy or entropy. The periodic cell has 168 sites and one guest for every 0.92 nm² of the boundary, 9.8 Å from its images. Its size is fixed, and its second boundary, whose atoms are held, is 13.3 Å away. The learned potential PET-MAD proposed forms at the boundary from 42 starts. r²SCAN relaxed 5 of those forms, mostly the likeliest to be lowest. The perfect crystal, in a cell of 96 sites, was searched likewise. Throughout, the perfect crystal included, the guest replaces one Al atom. It may prefer another sort of site, which isn't compared here. A guest beside a vacancy wasn't tried, and a large one may lie lower there. Relaxations ran to 0.015 eV/Å, looser than the program's default, on 4 k-points with a Gaussian smearing of 0.25 eV. Each energy is a single point on 23 k-points, at a smearing of 0.15 eV, with a search for lower electronic states, extrapolated to no smearing. In those the program solves a few k-points and interpolates to the rest, which isn't its default, and the search's trials take a coarser mesh. The other cells' meshes are about as dense. The other methods are such single points on r²SCAN's lowest structures, scaled to their own volume of CuAl2: PBEsol (360 eV, lengths × 1.0011) and RPBE (360 eV, lengths × 1.0199). Neighbours are an element's atoms up to 1.25 times as far as its nearest. A Bader charge is left out where the program warned that the basins are ill-defined. A segregation energy is a form's energy less that of the guest's lowest form in the perfect crystal, so a negative one means that the boundary binds it. Whether the guest would dissolve or precipitate isn't tested.", "known_errors": "In our tests on 6 cases in conducting compounds, twice the area moved the lowest segregation energy by 0.03 eV on average (3% of the mean size, and at most 0.05 eV), and the change in the work of separation by 0.02 eV on average (2% of the mean size, and at most 0.03 eV). Harder searches on other potentials found a form over 0.05 eV lower, in the bulk or at the boundary, in 1 of 20 random cases, and on the faces in 1 of 20. The wider cells were of NiAl, RuAl and TiN, the searches were in those, ZrN and TaN, and neither had a silicide or an antisite.", "lab_check": "Too few measurements could be compared to pass or fail our segregation energies in conducting compounds. Against the only one, a loosely measured free energy in NiAl, r²SCAN bound the guest too strongly, by 438% of the measured size.", "clean_boundary": {"method": "r²SCAN", "crystal": "θ phase", "disorientation_deg": 77.37, "energy_J_m2": 0.232, "excess_volume_A": 0.16, "work_of_separation_J_m2": 2.21, "roomiest_hole_radius_A": 1.97, "roomiest_hole_radius_in_the_bulk_A": 1.85, "repeat_in_coincidence_cells": 1, "found_by": "A search of 2,770 trials on interatomic potentials, ranked by the learned PET-MAD, varied the grains' slide, the boundary's number of atoms and its repeat, at the crystal's composition. r²SCAN relaxed the lowest candidates, and this is the lowest of those that ended soundly, or the simplest that ties with it. Another form lies within 3% of its energy."}, "in_the_perfect_crystal": [{"form": "in place of Al", "r²SCAN": {"site_without_the_guest": {"neighbours": "4 Cu at a mean 2.56 Å and 11 Al at a mean 3.04 Å", "Voronoi_volume_A3": 15.6}, "guest_to_neighbours_A": {"Cu": [2.57, 2.57, 2.57, 2.57], "Al": [2.6, 2.88, 2.88, 3.08, 3.08, 3.08, 3.09, 3.21, 3.22]}, "guest_Voronoi_volume_A3": 15.7, "largest_move_of_the_host_A": 0.05, "guest_Bader_charge_e": -0.66}}], "at_the_boundary": [{"form": "in place of Al, 3.5 Å from the plane", "such_places_per_nm2": 8.67, "r²SCAN": {"site_without_the_guest": {"neighbours": "4 Cu at a mean 2.54 Å and 10 Al at a mean 3.04 Å", "Voronoi_volume_A3": 15.7}, "guest_to_neighbours_A": {"Cu": [2.53, 2.55, 2.56, 2.58], "Al": [2.55, 2.84, 2.88, 3.11, 3.12, 3.12]}, "guest_Voronoi_volume_A3": 16.0, "largest_move_of_the_host_A": 0.12, "guest_Bader_charge_e": -0.7, "segregation_energy_eV": -0.05}}, {"form": "in place of Al, 2.4 Å from the plane", "such_places_per_nm2": 8.67, "r²SCAN": {"site_without_the_guest": {"neighbours": "4 Cu at a mean 2.59 Å and 9 Al at a mean 2.98 Å", "Voronoi_volume_A3": 15.8}, "guest_to_neighbours_A": {"Cu": [2.49, 2.54, 2.74, 2.75], "Al": [2.56, 2.71, 2.82, 2.96, 2.96, 3.2, 3.2]}, "guest_Voronoi_volume_A3": 16.0, "largest_move_of_the_host_A": 0.1, "segregation_energy_eV": -0.04}}, {"form": "in place of Al, on the plane (the roomiest site)", "such_places_per_nm2": 4.34, "r²SCAN": {"site_without_the_guest": {"neighbours": "4 Cu at a mean 2.61 Å and 13 Al at a mean 3.23 Å", "Voronoi_volume_A3": 17.3}, "guest_to_neighbours_A": {"Cu": [2.46, 2.53, 2.72, 2.74], "Al": [2.87, 2.89, 3.07, 3.08, 3.13, 3.13, 3.3, 3.43, 3.45, 3.5, 3.51, 3.52, 3.55]}, "guest_Voronoi_volume_A3": 17.5, "largest_move_of_the_host_A": 0.24, "guest_Bader_charge_e": -0.45, "segregation_energy_eV": 0.05}}, {"form": "in place of Al, on the plane (the tightest site)", "such_places_per_nm2": 4.34, "r²SCAN": {"site_without_the_guest": {"neighbours": "4 Cu at a mean 2.48 Å and 9 Al at a mean 2.94 Å", "Voronoi_volume_A3": 14.5}, "guest_off_that_site_A": 0.55, "guest_to_neighbours_A": {"Cu": [2.44, 2.45, 2.46, 3.04], "Al": [2.66, 2.66, 2.67, 2.72, 2.72, 3.08]}, "guest_Voronoi_volume_A3": 14.9, "largest_move_of_the_host_A": 0.18, "segregation_energy_eV": 0.09}}, {"form": "in place of Al, 1.6 Å from the plane", "such_places_per_nm2": 8.67, "r²SCAN": {"site_without_the_guest": {"neighbours": "4 Cu at a mean 2.58 Å and 11 Al at a mean 3.07 Å", "Voronoi_volume_A3": 16.3}, "guest_to_neighbours_A": {"Cu": [2.59, 2.62, 2.62, 2.63], "Al": [2.8, 2.96, 2.98, 3.05, 3.05, 3.09, 3.11, 3.14, 3.25, 3.33, 3.4]}, "guest_Voronoi_volume_A3": 16.7, "largest_move_of_the_host_A": 0.17, "segregation_energy_eV": 0.22}}], "lowest_form": {"segregation_energy_eV": {"r²SCAN": -0.05, "PBEsol": -0.01, "RPBE": -0.01}, "agreement": "In r²SCAN, PBEsol and RPBE the value is within 0.05 eV of zero.", "second_code": "On the same structures and the relaxations' k-points, VASP's r²SCAN differs from our DFT code's by +0.000 eV."}, "cohesion": {"method": "The cell is parted at the weakest cut that was found for the clean boundary (others may be as weak) by 13 Å of vacuum, with a dipole correction, and relaxed. The change in the work of separation is the guest's energy on the faces less that in its lowest form at the boundary (Rice and Wang's measure), so a positive one strengthens it and a negative one embrittles it. This is ideal brittle parting, with no plasticity, and it matters only as far as the guest gathers there. r²SCAN relaxed 4 of the potential's forms on the faces.", "lab_check": "Too few measurements could be compared to pass or fail our changes to cohesion in conducting compounds. r²SCAN had the right sign for 0 of 2 guests that mechanical tests find to strengthen NiAl's boundaries, or for 2 of 2 with the guest left where the cut finds it. No other compound was checked.", "with_the_guest_in_its_lowest_form_on_or_just_under_either_face": {"form": "in place of Al, in the outermost plane of a face that ends in Al and Cu", "r²SCAN": {"site_without_the_guest": {"neighbours": "3 Cu at a mean 2.50 Å and 6 Al at a mean 3.11 Å"}, "guest_to_neighbours_A": {"Cu": [2.45, 2.47, 2.67], "Al": [2.62, 2.66, 2.83]}, "largest_move_of_the_host_A": 0.14, "guest_Bader_charge_e": -0.66, "change_in_work_function_eV": 0.01, "segregation_energy_eV": -0.65}, "change_in_work_of_separation_eV_per_guest": {"r²SCAN": -0.6, "PBEsol": -0.44, "RPBE": -0.55}, "at_this_coverage": {"r²SCAN": {"J_m2": -0.1, "percent_of_the_clean_work": -4.7}}, "agreement": "The methods agree on the sign. In r²SCAN, PBEsol and RPBE it lowers the work of separation of the boundary. They span 0.16 eV, or 27% of the largest."}, "with_the_guest_left_where_that_cut_finds_it": "That cut misses the guest, which stays 1.7 Å under a face."}, "structure": {"about": "The lowest form at the boundary, relaxed in r²SCAN, in Å, from the guest outwards. The boundary is normal to z.", "cell": [[9.002, -3.842, 0.0], [6.001, 7.685, 0.0], [0.0, 0.0, 26.559]], "atoms": "Ge 0.00 0.00 0.00; Cu -2.04 0.04 1.49; Al 1.80 -1.47 1.06; Cu 0.92 2.35 -0.36; Cu 0.91 0.85 -2.24; Cu -2.07 -1.48 -0.36; Al -1.19 2.35 1.07; Al -1.13 -0.63 -2.57; Al 1.88 -1.52 -1.96; Al -0.04 -3.02 -0.76; Al 1.91 1.58 1.90; Al 3.00 0.89 -0.75; Al -1.15 2.37 -1.93; Al -3.08 0.87 -0.73; Al -1.21 -2.41 1.91; Al -0.16 0.02 3.56; Cu 0.94 -3.78 1.48; Cu 3.89 -1.48 -0.37; Cu 0.86 -2.24 3.43; Cu 3.93 0.06 1.48; Cu 0.90 -0.64 -4.13; Cu -2.09 -2.98 -2.25; Cu 0.95 3.90 1.49; Cu -2.13 1.59 3.44; Al 1.86 3.20 -2.59; Al 2.87 -0.83 3.43; Al -0.10 2.99 3.44; Al -4.19 -1.47 1.07; Al -3.11 -0.84 3.45; Al -0.04 4.70 -0.74; Al -0.06 1.70 -4.46; Al -4.13 -1.49 -1.92; Al -4.16 1.51 1.87; Al 2.94 -3.81 -0.07; Al -0.05 -2.99 -3.79; Al 2.95 0.85 -3.79; Al -3.05 -3.82 -0.06; Al -3.04 0.85 -3.80; Cu 0.93 -5.35 -0.37; Cu 3.89 1.60 3.46; Al 4.83 2.36 1.08; Al 1.86 -4.49 -2.61; Al 4.87 -0.65 -2.60; Al 1.85 1.51 5.02; Cu -2.09 4.70 -2.27; Cu -5.09 0.86 -2.27; Cu -2.10 3.20 -4.14; Al -1.16 -2.35 5.02; Al 4.88 2.36 -1.94; Al 2.95 -2.14 -4.48; Al -1.15 5.34 1.88; Cu -2.07 0.06 5.41; Al -1.14 -0.64 -5.66; Al -3.05 -2.14 -4.47; Al -0.07 -4.71 3.45; Al 2.83 -3.82 3.45; Al 2.83 3.86 3.50; Al 5.94 0.01 -0.07; Al -0.05 4.69 -3.80; Al 1.81 -1.48 5.81; Al -1.19 2.37 5.81; Cu 0.90 -2.14 -6.02; Cu 3.90 3.20 -4.13; Cu -5.13 -2.24 3.44; Cu -5.09 -0.65 -4.14; Al 1.86 0.20 -6.33; Cu -2.10 1.70 -6.02; Cu 0.95 -3.78 5.40; Al -4.16 1.50 5.01; Cu 3.94 0.05 5.40; Cu 0.94 3.90 5.40; Al 1.85 3.20 -5.66; Al 5.84 0.01 3.44; Al -0.05 0.03 6.94; Al -4.19 -1.47 5.81; Cu 3.90 1.71 -6.03; Al -1.13 -3.65 -6.33; Al -1.15 5.35 5.02; Al 1.86 -4.48 -5.66; Al 4.86 -0.64 -5.67; Al -4.14 0.20 -6.33; Al -1.13 4.04 -6.33; Al 5.95 1.71 -4.47; Al 0.00 1.70 -7.47; Cu 0.91 2.37 7.26; Cu -2.09 -1.48 7.26; Al 4.82 2.37 5.81; Cu -2.13 0.17 -7.88; Cu -5.10 -2.14 -6.03; Al -0.05 -2.97 7.62; Al 2.95 0.87 7.62; Al -3.05 0.87 7.62; Al 3.00 -2.13 -7.47; Al -3.00 -2.14 -7.47; Al -0.04 -1.27 -8.27; Cu 3.91 -1.48 7.26; Al 2.95 -3.81 6.95; Al -3.06 -3.81 6.95; Cu 0.87 -3.67 -7.88; Cu 3.87 0.17 -7.88; Cu 0.87 4.02 -7.88; Al -0.05 4.71 7.62; Cu 0.91 -5.32 7.26; Al 1.87 -1.48 8.81; Al 5.95 0.03 6.95; Al 2.97 2.57 -8.27; Al -3.04 2.57 -8.27; Al -1.13 2.37 8.81; Cu 0.91 0.87 9.14; Al -1.14 -0.63 9.49; Al 6.00 1.71 -7.47; Cu -2.09 -2.97 9.14; Al -4.13 -1.48 8.81; Al -1.10 1.09 -9.84; Al 1.98 0.22 -9.84; Cu -2.06 -1.37 -9.84; Al 1.86 3.21 9.49; Cu 0.94 2.48 -9.84; Al -6.04 -1.27 -8.27; Al 4.87 2.37 8.81; Al 1.91 -2.75 -9.84; Cu -2.09 4.71 9.14; Cu -5.09 0.87 9.14; Al -1.02 -3.62 -9.84; Al -4.02 0.22 -9.84; Al 1.86 -4.47 9.49; Al 4.86 -0.63 9.48; Cu 3.94 -1.37 -9.84; Al -1.02 4.06 -9.84; Al -4.10 -2.75 -9.84; Al 4.91 1.09 -9.84; Cu 0.90 -0.64 11.02; Al -0.05 -2.98 10.68; Al 2.95 0.86 10.68; Al -3.05 0.86 10.68; Cu 0.94 -5.21 -9.84; Al -0.04 -1.27 -11.41; Al -0.06 1.71 11.35; Cu -2.10 3.21 11.02; Al -0.05 4.71 10.68; Al 2.94 -2.13 11.35; Al -3.06 -2.13 11.35; Cu -2.13 0.17 -11.79; Al 2.97 2.57 -11.41; Al -3.04 2.57 -11.41; Cu 3.90 3.21 11.02; Cu -5.10 -0.64 11.02; Al 0.00 1.71 -12.20; Cu 0.87 -3.67 -11.79; Cu 3.87 0.17 -11.79; Cu 0.87 4.02 -11.79; Al -1.14 -0.64 12.55; Al 3.00 -2.14 -12.21; Al -3.00 -2.14 -12.20; Al 5.94 1.71 11.35; Al -6.04 -1.27 -11.41; Al 1.86 3.21 12.54; Cu 0.90 -2.13 12.91; Cu -2.10 1.71 12.91; Al 1.86 0.20 13.22; Al 1.86 -4.48 12.55; Al 4.86 -0.64 12.54; Cu 3.90 1.71 12.91; Al 6.00 1.71 -12.20; Al -1.14 -3.64 13.22; Al -4.14 0.20 13.22; Al -1.14 4.04 13.22; Cu -5.10 -2.13 12.91"}, "run_times": ["relaxations with the learned potential PET-MAD, which propose the guest's sites, 3 runs (96 to 168 atoms): 61 to 220 s each on 16 vCPUs (AMD EPYC).", "r²SCAN relaxation in our DFT code, 16 runs (96 to 168 atoms): 84 to 626 s each on 8 vCPUs (AMD EPYC, AMD EPYC 9755, Intel Xeon, Intel Xeon 6975P-C).", "r²SCAN single point, with a search for lower electronic states, in our DFT code, 2 runs (96 atoms): 375 to 386 s each on 8 vCPUs (AMD EPYC).", "PBEsol stresses of the perfect crystal, for its lattice, in our DFT code (6 atoms): 51 s on 16 vCPUs (AMD EPYC).", "PBEsol single point, with a search for lower electronic states, in our DFT code, 2 runs (96 atoms): 106 to 158 s each on 8 vCPUs (AMD EPYC).", "RPBE stresses of the perfect crystal, for its lattice, in our DFT code (6 atoms): 49 s on 16 vCPUs (AMD EPYC).", "RPBE single point, with a search for lower electronic states, in our DFT code, 2 runs (96 atoms): 114 to 138 s each on 8 vCPUs (AMD EPYC).", "r²SCAN single point, with a search for lower electronic states, in our DFT code, 2 runs (168 atoms): 26 to 41 s each on one H200.", "r²SCAN single point, with a search for lower electronic states, in our DFT code, 5 runs (168 atoms): 534 to 991 s each on 16 vCPUs (AMD EPYC, AMD EPYC 9755, Intel Xeon, Intel Xeon 6975P-C, Intel Xeon Platinum 8488C).", "PBEsol single point, with a search for lower electronic states, in our DFT code, 3 runs (168 atoms): 22 to 27 s each on one H100.", "PBEsol single point, with a search for lower electronic states, in our DFT code, 2 runs (168 atoms): 16 to 22 s each on one H200.", "RPBE single point, with a search for lower electronic states, in our DFT code, 3 runs (168 atoms): 22 to 30 s each on one H100.", "RPBE single point, with a search for lower electronic states, in our DFT code, 2 runs (168 atoms): 18 to 35 s each on one H200.", "r²SCAN single point, with a search for lower electronic states, in our DFT code, 2 runs (168 atoms): 43 to 48 s each on one H100."]}